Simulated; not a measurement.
{"film": "amorphous InGaZnO₄ (cooled at 270 K/ps)", "defect": "an oxygen vacancy", "method": "Plane-wave PAW DFT in VASP 6.6.1, with the potentials In_d, Ga_d_GW, Zn, O and H, at 450 eV, in a periodic amorphous cell of about 72 metal atoms, made self-consistent at the one k-point (¼, ¼, ¼). Each run begins with a rough one in PBEsol, which in a charged cell gives a BRMIX warning, as it starts from neutral atoms. Every run is a single point at a structure that r²SCAN relaxed in our DFT code, in a cell that a learned potential had quenched. A defect's structure is a minimum from a search about one site. It needn't be the lowest there, nor its charge the stable one. The cell has one defect for about 100 O, and a uniform background cancels any charge. Its O are matched to the perfect film's by the least movement, which also names any vacant site, and a distance from the defect is from the nearest of that site and its H. r²SCAN and LAK are meta-GGAs, and HSE06 is a screened hybrid. A shift is a core electron's binding energy, as XPS sees it, less its element's mean in the perfect cell. An initial-state shift has no hole, and is that of the depth of r²SCAN's 1s level, for the metals too. A shift with the hole comes from the cost in total energy of taking an electron from one atom's O 1s, In 3d, Ga 2p or Zn 2p shell and out of the cell, while the valence electrons relax, without spin, and the atoms and the other core electrons are held. That cost less the 1s level's depth is set against its mean over eight O, or two atoms of that metal, drawn at random from the perfect cell, and the difference is added to the initial-state shift. A defect's cell is aligned with the perfect one on the levels of the half of the atoms that lie furthest from the defect. The atoms described are any hydroxyl's O, the nearest metal to any H on metal and, where electrons are trapped, the nearby metal or pair of metals whose spheres gain most s electrons in r²SCAN. Beside an H, those must also match the metals that hold the electrons in our DFT code. If that leaves no O or no metal, the most changed one is added, which is that within 4 Å whose 1s level the defect moves most, up or down. In, Ga and Zn count as bonded to O within 2.65, 2.35 and 2.5 Å, and to H within 2.45, 2.2 and 2.25, and H to O within 1.3.", "film's_making": "The film is modelled by 8 cubic, periodic and stoichiometric cells of 168 atoms, with no surface and no hydrogen of their own. A learned potential cooled each from a melt, at 270 K/ps from 1,900 to 700 K, at no pressure. r²SCAN relaxed the cells to zero pressure, though a cube keeps a shear stress of about 1 GPa, and aged them: it put a vacancy (neutral, and +2) or a proton at each O, or a hydride beside each metal atom, relaxed, undid that and relaxed again, and kept any form that was over 0.04 eV lower with no O–O or metal–metal bond. A wider search can still find lower ones. A sputtered or ALD film isn't made so, and its structure may differ.", "known_errors": "An initial-state shift can have the wrong sign beside a defect: in our first 450 or so defects, r²SCAN's hole added 0.4 to 1.0 eV at a hydroxyl, and took 0.3 to 1.0 eV from a metal with trapped electrons, 0.2 ± 0.1 from a hydride's metal and 0.1 ± 0.2 from an O beside a vacancy. Beside a charged defect that was alone, with no free carriers, the shifts would be roughly 0.2 eV higher for each positive charge and lower for each negative one, which can be 100% of them, and that isn't added. The few drawn atoms leave the zero of the shifts with a hole unsure by about 0.04 eV, or 8% of a shift of 0.5 eV. In five defects' cells, a cutoff of 600 eV or four k-points moved r²SCAN's shifts by at most 0.01 eV, or 2% of their mean size. Between gases, such shifts were within about 5% of those of PySCF with all electrons, though each metal had only two or three gases. No larger cell was tried, and no second code has repeated a film.", "lab_check": "Against hydroxyls' measured O 1s shifts in eight crystalline hydroxides and oxyhydroxides, r²SCAN's were 14% (0.16 eV) off on average, mostly too small, which passes our bar of 25%. LAK's and HSE06's were 12% off. In amorphous InGaZnO₄, ZnGa₂O₄ and ZnAl₂O₄, seven separations of O 1s from a metal's line, less the same in that metal's own oxide, were 92% (0.23 eV) off in r²SCAN, which misses that bar, though the sources themselves scatter by 0.1 to 0.3 eV. The shifts of metal–metal bonds in GaSe and InSe had the right sign and were 33% too small, but are too few for a test. No shift at a vacancy or a hydride was checked.", "series": "XPS shifts: oxygen vacancies in amorphous InGaZnO₄ (cooled at 270 K/ps)", "cell": {"name": "cell 7, site 154", "atoms_with_no_defect": "In24 Ga24 Zn24 O96", "side_Å": 12.9, "film's_density_g/cm³": 5.75}, "charge": "+2", "metals_about_the_vacant_site_in_the_perfect_film": "InGaZn", "atoms_within_4_Å_of_the_defect_or_described_below,_by_their_numbers_in_this_cell,_xyz_in_Å": "the vacant site: 0.00 0.00 0.00; O 162: 1.59 0.77 1.63; In 14: 1.83 -0.39 -1.83; Zn 50: -2.65 -0.06 -0.48; Zn 57: 2.23 -1.08 1.34; O 92: -2.24 -1.53 0.97; Ga 27: 0.17 1.56 2.42; O 115: 0.28 -2.07 -2.09; O 119: 0.83 1.31 -2.63; O 158: -0.43 2.79 1.18; O 93: 2.47 -1.82 -0.41; O 104: -1.18 0.41 2.86; In 8: -0.75 -1.62 2.58; O 140: -2.34 1.86 -1.23; Zn 49: -0.78 2.20 -2.30; O 159: 3.07 1.10 -1.02; O 78: -2.53 -0.95 -2.11; Zn 59: 1.21 -3.24 -0.88; Ga 35: -1.49 -2.42 -2.17; O 121: 1.25 -2.30 2.48; In 20: -2.44 2.61 0.92; O 85: -3.57 0.86 0.96; In 1: 3.26 1.89 0.92", "about_this_form": ["The film doesn't go back once this defect is undone, so its changes include a lasting rearrangement."], "atoms": [{"line": "O 1s of atom 140", "is": "the most changed O within 4 Å", "neighbours_(and_how_many_O_each_metal_has)": "Zn at 1.92 Å (4 O), Zn at 2.08 Å (4 O), In at 2.16 Å (5 O), In at 2.28 Å (5 O)", "from_the_defect_Å": 3.24, "in_the_perfect_film": "Zn at 1.91 Å (4 O), In at 2.10 Å (5 O), Zn at 2.14 Å (5 O), In at 2.31 Å (5 O)", "moved_from_there_Å": 0.07, "initial-state_shift_in_r²SCAN_eV": 0.33, "of_which_the_change_from_the_perfect_film_eV": 0.52, "shift_with_the_hole_eV": {"r²SCAN": 0.19, "LAK": 0.19, "HSE06": 0.21}}, {"line": "Zn 2p of atom 50", "is": "the most changed metal within 4 Å", "neighbours": "O at 1.86, 1.94, 2.08 and 2.11 Å; nearest metal In at 3.02 Å", "from_the_defect_Å": 2.69, "in_the_perfect_film": "O at 1.95, 2.06, 2.09, 2.13 and 2.14 Å; nearest metal Ga at 3.02 Å", "moved_from_there_Å": 0.6, "initial-state_shift_in_r²SCAN_eV": 0.76, "of_which_the_change_from_the_perfect_film_eV": 0.89, "shift_with_the_hole_eV": {"r²SCAN": 0.67, "LAK": 0.68, "HSE06": 0.71}}], "other_atoms_within_4_Å": {"columns": "the atom (and its neighbours), its distance from the defect in Å, its initial-state shift in r²SCAN, and the change in that from the perfect film, in eV", "rows": ["O 162 (InGaZn) 2.41 -0.11 0.34", "In 14 (5 O, was 6 O) 2.62 0.07 0.44", "Zn 57 (4 O) 2.82 0.09 0.08", "O 92 (In3Zn) 2.88 0.35 0.34", "Ga 27 (4 O) 2.89 0.12 0.31", "O 115 (InGa2Zn) 2.96 0.37 0.08", "O 119 (InZn2, was InGaZn2) 3.06 0.02 0.15", "O 158 (In2Ga, was In2GaZn) 3.06 0.04 -0.40", "O 93 (InZn3) 3.10 -0.04 0.45", "O 104 (InGaZn) 3.12 0.21 0.21", "In 8 (5 O) 3.14 0.10 0.13", "Zn 49 (4 O) 3.28 0.28 0.21", "O 159 (In2Ga) 3.42 -0.20 0.28", "O 78 (InGaZn) 3.43 0.36 0.32", "Zn 59 (4 O) 3.56 0.01 0.07", "Ga 35 (4 O) 3.58 0.17 0.08", "O 121 (In2Zn2) 3.61 0.10 0.09", "In 20 (5 O) 3.69 0.19 -0.08", "O 85 (In2Zn2) 3.80 0.56 0.48", "In 1 (6 O) 3.88 0.02 0.31"]}, "initial-state_shifts_in_r²SCAN_of_the_cell's_95_O": {"mean_change_from_the_perfect_film_of_the_12_within_4_Å_eV": 0.24, "greatest_eV": {"here": 1.03, "at_the_same_sites_in_the_perfect_film": 0.7}, "number_over_+0.8_eV": {"here": 3, "at_the_same_sites_in_the_perfect_film": 0}}, "rough_addition_to_the_shifts_beside_the_defect_if_it_were_alone,_with_no_background_or_free_carriers,_as_a_point_charge_in_the_film's_calculated_static_permittivity_eV": 0.42, "mean_seconds_for_one_hole_on_16_vCPUs,_with_the_last_two_starting_from_r²SCAN's_orbitals": {"the start in PBEsol": 221, "r²SCAN": 394, "LAK": 470, "HSE06": 2380}, "run_times": ["r²SCAN ground state, with core levels and field gradients, in VASP, 2 runs (167 to 168 atoms): 449 to 680 s each on 16 vCPUs (AMD EPYC).", "single points with a core hole in r²SCAN, then LAK, then HSE06, in VASP, 2 runs (167 atoms): 3,244 to 3,693 s each on 16 vCPUs (Intel Xeon).", "LAK ground state, with core levels and field gradients, in VASP (167 atoms): 770 s on 16 vCPUs (AMD EPYC).", "HSE06 ground state, with core levels and field gradients, in VASP (167 atoms): 2,782 s on 16 vCPUs (Intel Xeon)."]}